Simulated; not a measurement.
{"formula": "Rb4Ce3InS8", "space_group": "R-3m", "property": "magnetic ground state among collinear orders", "method": {"name": "r²SCAN+rVV10", "program": "dft", "known_error": "On compounds of Ce, Yb and the actinides in our tests, it told rightly whether a magnet has a net moment or is an antiferromagnet in 29 of 41, and gave moments to 30 of 43 that have no magnetic order. Its competing phases and elements may have used any of our builds. Put on one zero, their energies agreed within 0.13 meV per atom in nine of ten, but about one magnetic run in fifty ended in another state."}, "notes": ["The moments are spins alone, and a site's is that within a sphere whose radius is about 0.4 of its atom's shortest bond.", "The polarisation is averaged over about 0.1 eV.", "r²SCAN leaves the 4f electron of trivalent Ce at the Fermi level, which can make an insulator a metal. A partly filled 4f shell has several states in r²SCAN, and a calculation can end in one that is up to 0.1 eV per atom above the lowest.", "r²SCAN+rVV10 can give a metal moments that are too large, or that the real one lacks, and can choose the wrong order.", "The moment on Ce is the spin alone, without the orbital moment, which opposes the spin and is usually larger."], "caution": "Some of these results are doubtful; see the notes after them.", "structure": {"cell": {"a": 8.316, "c": 22.867}, "sites": [["Rb", "3a", 0, 0, 0], ["Rb", "9e", 0.5, 0, 0], ["Ce", "9d", 0.5, 0, 0.5], ["In", "3b", 0, 0, 0.5], ["S", "6c", 0, 0, 0.2335], ["S", "18h", 0.1731, 0.8269, 0.1013]], "relaxed_in": "r²SCAN+rVV10", "starting_structure": "a calculated one from the Alexandria database"}, "values": {"magnetic_order": "ferromagnetic", "kind_of_order_is_decided_in_this_method": false, "net_moment_μB_per_formula_unit": 2.9, "magnetisation_T": 0.074, "site_moments_μB": {"Ce": 0.96}, "list_of_orders": [{"order": "parallel spins", "energy_meV_per_magnetic_atom": 0}, {"order": "spins opposed in none of the Ce–Ce pairs at 4.16 Å and all at 7.99 Å", "energy_meV_per_magnetic_atom": 0.2}, {"order": "spins opposed in 2/3 of the Ce–Ce pairs at 4.16 Å and 1/3 at 7.99 Å", "energy_meV_per_magnetic_atom": 0.7}, {"order": "spins opposed in 2/3 of the Ce–Ce pairs at 4.16 Å and 2/3 at 7.99 Å", "energy_meV_per_magnetic_atom": 0.9}]}, "ground_state": {"method": "r²SCAN+rVV10", "program": "dft", "energy_above_hull_meV_per_atom": 50}, "notes_on_the_results": {"notes": ["By their coarse meshes of k-points, the list's energies can be several meV off.", "The magnetic order is undecided, since the lowest states are too close to rank with confidence. One of them has opposed spins and no net moment, and the values are for another.", "No state is clearly lower than this one, of those found from five collinear starts. The list's distances and energies, per Ce, are from rougher runs with fewer k-points, on the structure relaxed from parallel spins. With the full k-points, and relaxed only where that promised a gain, the best other state lies 0.2 meV per Ce lower. That is so slight that parallel spins are shown by convention. The list leaves out the state without moments, which lies at +527."]}}